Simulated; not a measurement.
{"formula": "Bi2O2(SO4)", "space_group": "C2/c", "property": "point defect", "of": {"defect": "Ni on Bi's site"}, "method": {"name": "r²SCAN supercell at one k-point, searched from several starting structures in PBEsol, relaxed in VASP, given its energies by single points in our DFT code, corrected for its size, and set against HSE06's band edges", "program": "VASP 6.6.1 for the supercells' structures, with our DFT code for their energies, our DFT code for the band edges and the permittivity, our DFT code for the search for higher spins, and pydefect 0.10.1 for the correction", "known_error": "Twenty-nine levels of Ti to Cu, nearly all in tetrahedral semiconductors, were 0.2 eV from measured ones on average, but both in gaps of over 3.5 eV were 0.8 too high; formation energies were 0.5 eV off for Schottky and Frenkel pairs, nearly all in halides, and a like calculation of neutral oxygen vacancies was 0.8 eV off. All those tests but the oxygen vacancies' had VASP's energies for the supercells, and not our DFT code's. For those energies the cells weren't relaxed again in our DFT code, which would usually change the energies only slightly. A capture's relaxation and emission peak are more sensitive to that."}, "notes": ["Charges from +3 to −3 were calculated, in a supercell of 90 atoms whose images lie 9.5 Å apart. There, at one mean-value k-point, away from Γ, VASP relaxed 32 defect structures with PBEsol, and then, with r²SCAN, the best at each charge that the defect held. A relaxation stops, often at its first step in the second functional, once it is predicted to gain under 4 meV more in the first or 8 meV in the second, and that gain is counted. One that runs out of steps may have up to 50 meV left. The size correction (after Kumagai and Oba) uses a static permittivity of 23 to 59 by axis.", "Where Ni has a partly filled d or f shell, its levels are less sure, since r²SCAN misplaces such a shell.", "The remaining notes are on the crystal's structure and ground state.", "With spin–orbit coupling a gap in r²SCAN is usually too narrow, so it needn't be nearer the real one than the gap without."], "structure": {"cell": {"a": 14.227, "b": 4.229, "c": 8.191, "beta": 106.66}, "sites": [["Bi", "8f", 0.1678, -0.0115, 0.0833], ["S", "4e", 0, 0.4499, 0.25], ["O", "8f", 0.0084, 0.246, 0.4006], ["O", "8f", 0.09, 0.3561, 0.7826], ["O", "8f", 0.248, 0.4735, 0.622]], "relaxed_in": "r²SCAN", "starting_structure": "a calculated one from the Open Quantum Materials Database"}, "values": {"host_band_gap_eV": 4.04, "stable_charges": null, "transition_levels": [{"charges": "+3/+1", "above_valence_band_eV": null, "below_conduction_band_eV": null}, {"charges": "+1/0", "above_valence_band_eV": null, "below_conduction_band_eV": null}, {"charges": "0/-1", "above_valence_band_eV": 1.27, "below_conduction_band_eV": 2.77}, {"charges": "-1/-2", "above_valence_band_eV": 3.33, "below_conduction_band_eV": 0.71}, {"charges": "-2/-3", "above_valence_band_eV": 3.48, "below_conduction_band_eV": 0.56}], "formation_energy_with_fermi_level_at_valence_band_top_eV": {"+3": null, "+1": null, "0": 1.82, "-1": 3.09, "-2": 6.42, "-3": 9.9}, "formation_energy_with_fermi_level_in_mid_gap_eV": 1.07, "growth_for_these_energies": {"favours_the_defect": "most", "chemical_potentials_from_elements_at_0_K_eV": {"Ni": -1.24, "Bi": -1.94}, "in_equilibrium_with": ["O₂ gas at 1000 K and 1 bar", "solid NiO from the Materials Project", "solid NiSO₄ from the Materials Project"]}, "unpaired_electrons": {"+3": 2, "+1": 2, "0": 1, "-1": 2, "-2": 1, "-3": 0}, "capture_of_a_carrier": {"charge_before": 0, "captures": "electron", "zero_phonon_line_eV": 2.77, "relaxation_energy_eV": 1.05, "mean_phonon_energy_meV": 59, "huang_rhys_factor": 17.9, "classical_barrier_to_nonradiative_capture_eV": 0.69, "emission_peak_if_radiative_eV": 1.71, "emission_width_at_300_K_eV": 0.65}}, "ground_state": {"method": "r²SCAN", "program": "our DFT code", "energy_above_hull_meV_per_atom": 0, "magnetic_order": "none"}, "notes_on_the_results": {"notes": ["Aligned by the mean electrostatic potential, HSE06's valence-band top lies 0.52 eV below r²SCAN's, and its conduction-band bottom 0.19 eV above r²SCAN's, whose gap is 3.32 eV with the supercell's settings. These values leave out spin–orbit coupling, which narrows the ground state's gap by 0.65 eV. Unless it is said below, a deep level stays put while those edges move, so its depth changes by that edge's shift.", "The formation energies and levels are from single points in our DFT code with r²SCAN, at the same k-point, on the structures that VASP relaxed: the perfect cell's and the defect's at charges of +3, +2, +1, 0, −1, −2 and −3, and also as the trapped hole distorts it. The elements' energies are our DFT code's too, as the chemical potentials are. The structures, the spins, the orbitals that decide which states count and the relaxation that follows a capture are VASP's. So are r²SCAN's own gap and band edges above.", "At a charge of −1, with two unpaired electrons and 86% of the atoms' spin on one Ni, it has 5 O at 2.01 to 2.19 Å, where Bi had 6 O at 2.24 to 2.65 Å (of which 2 O are now 3.43 to 3.76 Å away), and lies 1.1 Å off the site. At a charge of −2, with one unpaired electron and 90% of the atoms' spin on one Ni, it has 4 O at 2.07 to 2.19 Å, where Bi had 6 O at 2.24 to 2.65 Å (of which 2 O are now 3.26 to 3.53 Å away), and lies 0.8 Å off the site. At a charge of 0, with one unpaired electron and 82% of the atoms' spin on one Ni, it has 5 O at 1.86 to 2.14 Å, where Bi had 6 O at 2.24 to 2.65 Å (of which 2 O are now 3.53 to 3.91 Å away), and lies 1.2 Å off the site. At a charge of +1, with two unpaired electrons and 53% of the atoms' spin on one Ni, it has 4 O at 1.81 to 1.86 Å, where Bi had 6 O at 2.24 to 2.65 Å (of which 2 O are now 3.41 to 3.77 Å away), and lies 1.0 Å off the site. At a charge of −3, it has 3 O at 1.81 to 2.49 Å, where Bi had 6 O at 2.24 to 2.65 Å (of which 4 O are now 2.88 to 3.85 Å away), and lies 1.5 Å off the site, and 2 O atoms have moved 0.8 to 0.9 Å towards the defect's site.", "Where a closed shell's last filled and first empty orbitals lay close in energy and were at least partly localised, our DFT code relaxed it in r²SCAN both without spin and as a triplet. For the charge of +3, where they lay 0.02 eV apart, the triplet was then relaxed in VASP too, and there it lies 0.52 eV lower than the closed shell, and so takes its place. No state with opposed spins and no net moment was sought.", "At a charge of 0 the defect can capture an electron from the conduction-band bottom, which frees 2.77 eV. The atoms then move, by 3.1 amu^½ Å in mass-weighted distance, and give 1.05 eV to phonons, so the emission peaks at 1.71 eV. Of that relaxation, 0.32 eV is the correction for the cell's size, mostly for the ions' polarisation beyond it. The motion and its forces are only those within the cell. By the forces that set off that motion, the phonons' mean energy is 59 meV, and so the Huang–Rhys factor is 18. That makes the band 0.59 eV wide at half its height in the cold, and 0.65 eV at 300 K. The two states' parabolas cross 0.69 eV up, which is the classical barrier to capture without light. Any error in HSE06's gap passes into these energies. Stiff modes rule the phonons' mean energy, so the Huang–Rhys factor is a lower bound. This isn't the light of a transition within Ni's own d or f shells, which wasn't calculated. In our tests in GaN, this method's emission peaks were 0.15 to 0.9 eV too low.", "This method gives each carrier all of its band edge's move from r²SCAN to HSE06, or none of it, though a carrier may really take a part. Carriers that several atoms near the defect share are given none, which may leave the calculated state too low at a charge of +3, +2, +1 and 0. Carriers in a wide orbital are given all of it, which raises the calculated state by 0.5 eV at a charge of +2, and may be too much. So the energy at a charge of +3, +2 or +1 turns on that, and isn't settled. That leaves the list of stable charges and the levels (+3/+1) and (+1/0) unsettled.", "These numbers aren't settled, and are only for information. The charges that came out stable are +3, +1, 0, −1, −2 and −3. With the Fermi level at the valence-band top, the formation energy came out at 0.47 eV at a charge of +3, 1.28 eV at +2 and 1.26 eV at +1. Counted from the valence-band top, the runs put the level (+3/+1) at 0.40 eV and the level (+1/0) at 0.56 eV.", "O₂ is taken as no richer than at 1000 K and 1 bar, and all else is at 0 K. With the Fermi level less than 0.95 eV below the conduction-band bottom its energy is below zero, so it would form until it had pushed the Fermi level back.", "The charge −2 is stable by only 0.08 eV, which is within this method's error, so it may not be stable at all. Its structure at a charge of +3 isn't described here, and may differ by bonds that are broken or made. Places off the site weren't searched at a charge of −1, and so small an ion may lie lower at one. Only the nearest neighbours are listed, so longer bonds may be left out. In such a compound of Bi, HSE06's gap may be too wide as well as too narrow, and the levels' depths err with it. The edges' error also passes into the formation energies of charged states, and of those with a shallow or localised carrier.", "The remaining notes are on the crystal's structure and ground state.", "Without spin–orbit coupling, a wide gap in r²SCAN of an oxide of Bi is typically within about 10% of the measured edge of absorption."]}, "run_times": {"this_property": ["Our DFT code, r²SCAN single point, 10 runs: from 14 s (18 atoms, 36 k-points) to 2.7 min (90 atoms, 1 k-point, spin-polarised, charged cell) on 4 vCPUs (Intel Xeon), summing to 16 min.", "Our DFT code, HSE06 single point with band energies (18 atoms, 25 k-points, bands at 5 k-points): 57 s on 16 vCPUs (AMD EPYC).", "Our DFT code, r²SCAN single point with band energies, 2 runs (18 atoms, 80 k-points): 14 s (bands at 4 k-points) and 85 s (bands at 15 k-points) on 4 vCPUs.", "Our DFT code, r²SCAN DFPT Γ-point phonons, permittivity and Born charges with their ground state (18 atoms, 36 k-points, further k-points of its own for the field's response): 30 s on 16 vCPUs (AMD EPYC).", "Our DFT code, r²SCAN DFPT Γ-point phonons with their ground state (18 atoms, 144 k-points): 60 s on 16 vCPUs (AMD EPYC).", "pydefect, finite-size charge corrections, 47 runs: 2 to 8 s each on 4 vCPUs, summing to 2.4 min.", "Our DFT code, r²SCAN relaxation of a supercell's atoms, to compare its spins, 2 runs (90 atoms, 1 k-point): 11 min (spin-polarised, 6 steps) and 15 min (10 steps) on 4 vCPUs (Intel Xeon).", "Its runs, timed or not, include those on the perfect crystal, and any on an element, but not those behind its hull of competing phases."]}}